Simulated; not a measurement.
{"formula": "TlAgSO4", "space_group": "P6_3", "property": "electric field gradients and quadrupole couplings", "method": {"name": "r²SCAN", "program": "dft", "known_error": "In our tests on 74 crystals, 83 quadrupole couplings of various elements lay typically 10% from the measured ones, and within 25% four times in five, though small ones can be far off."}, "notes": ["The gradients are for atoms at rest. Vzz is the tensor's principal value of largest size. A coupling is the size of eQVzz/h, for the isotope's tabulated quadrupole moment Q (Stone, IAEA, INDC(NDS)-0833, 2021). A site's number counts its element's sites in the structure's order.", "Spin–orbit coupling is left out, which can move the gradients at and beside Tl. In our tests it moved some heavy elements' by next to nothing, and Bi's in Bi₂Se₃ by over half.", "We haven't compared a gradient at Tl with measurement, so the known error doesn't cover it.", "The remaining notes are on the crystal's structure and ground state.", "r²SCAN puts Cu's and Ag's filled d levels too high, so such a compound's gap is typically 0.8 to 1.5 eV too narrow, and can close.", "With spin–orbit coupling a gap in r²SCAN is usually too narrow, so it needn't be nearer the real one than the gap without."], "values": {"sites": {"Tl": {"Vzz_1e21_V_per_m2": -5.88, "asymmetry": 0.0}, "Ag": {"Vzz_1e21_V_per_m2": 9.53, "asymmetry": 0.0}, "S": {"Vzz_1e21_V_per_m2": -0.55, "asymmetry": 0.0, "isotope": "33S", "quadrupole_coupling_size_MHz": 0.915, "highest_NQR_line_MHz": 0.458}, "O1": {"Vzz_1e21_V_per_m2": 13.8, "asymmetry": 0.0, "Vzz_axis": "along c (towards a neighbouring S)", "isotope": "17O", "quadrupole_coupling_size_MHz": 8.53, "highest_NQR_line_MHz": 2.56}, "O2": {"Vzz_1e21_V_per_m2": 13.4, "asymmetry": 0.25, "Vzz_axis": "towards a neighbouring S", "isotope": "17O", "quadrupole_coupling_size_MHz": 8.28, "highest_NQR_line_MHz": 2.45}}}, "structure": {"cell": {"a": 5.496, "c": 9.137}, "sites": [["Tl", "2a", 0, 0, 0], ["Ag", "2b", "1/3", "2/3", 0.2276], ["S", "2b", "1/3", "2/3", 0.7982], ["O", "2b", "1/3", "2/3", 0.9596], ["O", "6c", 0.1098, 0.7213, 0.743]], "relaxed_in": "r²SCAN", "starting_structure": "a calculated one, made by putting other elements into a structure from the Materials Project or the Crystallography Open Database and relaxing it with the learned potential PET-OMat"}, "ground_state": {"method": "r²SCAN", "program": "dft", "energy_above_hull_meV_per_atom": 19, "magnetic_order": "none"}, "notes_on_the_results": {"notes": ["By Löwdin's projections, O1's p orbital along the axis of Vzz holds 1.46 electrons, and the two across it 1.78 each on average; O2's p orbital along the axis of Vzz holds 1.44 electrons, and the two across it 1.78 each on average. These counts move charge from anions to cations, so they compare only between sites with like neighbours, and to about 0.03 electron. In our tests such counts followed large changes of a gradient, but not always those of about 10%."]}, "run_times": {"this_property": ["r²SCAN single point with electric field gradients (14 atoms, 196 k-points): 27 s on 4 vCPUs (Intel Xeon).", "r²SCAN single point (14 atoms, 196 k-points): 26 s on 4 vCPUs (Intel Xeon).", "Together these used 3.5 vCPU-minutes."]}}